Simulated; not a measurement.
{"formula": "Bi2Te3", "space_group": "R-3m", "property": "orbital make-up of the electronic states", "method": {"name": "r²SCAN+rVV10, with Löwdin's projections of the states", "program": "our DFT code", "known_error": "In our tests on 61 crystals, our DFT code and VASP agreed within 0.05 eV on a centre and 1 point on a share nine times in ten, but another choice of orbitals often changes a share by 10 to 60% of itself, and typically moves a centre by 0.1 eV, or by 0.3 for an early metal's d and 0.7 for a metal's p."}, "notes": ["Our DFT code projects the states on free atoms' orbitals, made orthogonal by Löwdin's method, and our own script averages over energy, so counts and shares are approximate.", "A shell's centre is the mean energy of the middle 80% of its filled states, over all its element's atoms, and its marks are the means around their 10% and 90% points. Its count includes its share of the bonds, so a formally empty shell has one too.", "Energies are from the valence-band top, and states are counted down to −17 eV. A shell may have gaps between its marks, so its centre is a mean and needn't be a level. Weight in a distant band can pull a mark far out, and the centre too.", "The shares of the highest filled and the lowest empty state are means over any states that are degenerate with them. Those within 0.3 eV can differ, since a flatter band nearby can outweigh that state.", "The rest of the states lies in shells that aren't named, such as most elements' outer s, or in no orbital, as between the atoms.", "These states are calculated without spin–orbit coupling, which would split Bi 6p and Te 5p, and could mix or swap the make-up of the band edges.", "The remaining notes are on the crystal's structure and ground state.", "The ground state's two gaps alone don't show whether spin–orbit coupling has inverted the bands.", "Without spin–orbit coupling, the gap in r²SCAN+rVV10 of a compound of Pb, Bi or Po can be far wider than the real one, as it is in PbTe and Bi₂Te₃.", "With spin–orbit coupling a gap in r²SCAN+rVV10 is usually too narrow, unless the bands are inverted, so it needn't be nearer the real one than the gap without."], "caution": "The crystal's structure or ground state is in some doubt; see the notes after the results.", "structure": {"cell": {"a": 4.393, "c": 31.47}, "sites": [["Bi", "6c", 0, 0, 0.3982], ["Te", "3a", 0, 0, 0], ["Te", "6c", 0, 0, 0.2141]], "relaxed_in": "r²SCAN+rVV10", "starting_structure": "a measured one from the Crystallography Open Database"}, "values": {"filled_shells": {"Bi 6s": {"electrons_per_atom": 2.0, "centre_eV": -10.87, "lower_mark_eV": -12.9, "upper_mark_eV": -4.8}, "Bi 6p": {"electrons_per_atom": 2.6, "centre_eV": null, "lower_mark_eV": null, "upper_mark_eV": -1.8}, "Te 5s": {"electrons_per_atom": 1.9, "centre_eV": -10.76, "lower_mark_eV": -12.6, "upper_mark_eV": -7.6}, "Te 5p": {"electrons_per_atom": 4.3, "centre_eV": -2.27, "lower_mark_eV": -4.9, "upper_mark_eV": -0.7}}, "shares_within_0.3_eV_of_the_valence_band_top_percent": {"Te 5p": 80, "Bi 6s": 8, "Bi 6p": 8, "Te 5s": 2, "the rest": 2}, "shares_within_0.3_eV_of_the_conduction_band_bottom_percent": {"Bi 6p": 65, "Te 5p": 18, "Te 5s": 12, "Bi 6s": 1, "the rest": 4}, "shares_of_the_highest_filled_state_percent": {"Te 5p": 83, "Bi 6s": 11, "Bi 6p": 1, "Te 5s": 1, "the rest": 3}, "shares_of_the_lowest_empty_state_percent": {"Bi 6p": 71, "Te 5s": 21, "Te 5p": 4, "Bi 6s": 1, "the rest": 4}}, "ground_state": {"method": "r²SCAN+rVV10", "program": "our DFT code", "energy_above_hull_meV_per_atom": 0, "magnetic_order": "none"}, "notes_on_the_results": {"notes": ["Part of Bi 6p lies far down, among the s bands, which pull its lower mark down to −9.0 eV, and can pull its centre too, which comes out at −3.60 eV, so neither is given as a value.", "The remaining notes are on the crystal's structure and ground state.", "Learned potentials relaxed some other structures of this formula and put them higher, and DFT didn't calculate them, so one may still be lower."]}, "run_times": {"this_property": ["Our DFT code, r²SCAN+rVV10 single point with density of states (5 atoms, 8×8×8 k-mesh, 15×15×15 k-mesh for the density of states): 18 s on 16 vCPUs (Intel Xeon)."]}}